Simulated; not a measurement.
{"formula": "Na5USe5", "space_group": "C2/m", "property": "Bader charges", "method": {"name": "r²SCAN+rVV10, with Bader's analysis of the density", "program": "our DFT code", "known_error": "In our tests on over 100 crystals, our DFT code's and VASP's mean charges of an element differed by 0.01 e in the median, and by about 0.3 e at most, in perchlorates, where our DFT code's match a calculation with all the electrons."}, "notes": ["Sites are numbered by element in the order of the structure's list, and are given only where an element's atoms differ by 0.05 e or more.", "A Bader charge is not an oxidation state: in a salt it's usually smaller, and in an alloy it also counts how the atoms share the space.", "Our own script averages the atoms' charges, and gives any maximum of the density on a bond between two like atoms of a non-metal or metalloid to those atoms.", "The values leave out spin–orbit coupling.", "The remaining notes are on the crystal's structure and ground state.", "A partly filled 5f shell has several states in r²SCAN, and a calculation can end in one that is up to 0.1 eV per atom above the lowest, with another gap and another ranking of the magnetic orders.", "The ground state's moments on uranium are the spins alone, without the orbital moments that spin–orbit coupling brings. The real moments on uranium, and their order, may be quite different, or they may vanish.", "r²SCAN puts the filled 5f levels of uranium too high and the empty ones too low, so the real gap may be much wider than r²SCAN's.", "With spin–orbit coupling a gap in r²SCAN+rVV10 is usually too narrow, so it needn't be nearer the real one than the gap without.", "r²SCAN+rVV10 can choose the wrong magnetic order, or give one to a crystal that really has none."], "caution": "The crystal's structure or ground state is in some doubt; see the notes after the results.", "structure": {"cell": {"a": 13.606, "b": 5.685, "c": 8.162, "beta": 108.36}, "sites": [["Na", "2a", 0, 0, 0], ["Na", "4i", 0.3086, 0, 0.1747], ["Na", "4i", 0.3181, 0, 0.6423], ["U", "2c", 0, 0, 0.5], ["Se", "2d", 0, 0.5, 0.5], ["Se", "4i", 0.1442, 0, 0.3312], ["Se", "4i", 0.1542, 0, 0.8146]], "relaxed_in": "r²SCAN+rVV10", "starting_structure": "a calculated one from the Open Quantum Materials Database"}, "values": {"mean_charges_e": {"Na": 0.85, "U": 2.04, "Se": -1.26}, "charges_of_unlike_sites_e": {"Se1": -1.2, "Se2": -1.27, "Se3": -1.28}, "mean_basin_volumes_Å3": {"Na": 10.2, "U": 19.8, "Se": 42.6}}, "ground_state": {"method": "r²SCAN+rVV10", "program": "our DFT code", "energy_above_hull_meV_per_atom": 30, "magnetic_order": "antiferromagnetic"}, "notes_on_the_results": {"notes": ["The basins leave out 5% of the cell, where the density is under 0.001 electrons per bohr³.", "The remaining notes are on the crystal's structure and ground state.", "The ground state's band edges weren't searched for again with spin–orbit coupling, so its gap with that may be too wide."]}, "run_times": {"this_property": ["Our DFT code, r²SCAN+rVV10 single point with Bader charges (22 atoms, 90 k-points, spin-polarised): 3.0 min on 16 vCPUs (Intel Xeon)."]}}